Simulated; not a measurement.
{"formula": "Ca2MgBiSb", "space_group": "Cmc2_1", "property": "spin–orbit splittings at the band edges", "method": {"name": "r²SCAN with spin–orbit coupling", "program": "dft", "known_error": "In our tests on 11 semiconductors with no atom heavier than tellurium, r²SCAN's split-off energies were typically 5% under the measured ones (in Carrier and Wei, arXiv:cond-mat/0403409), while its gaps are usually too narrow, and its spin splittings have had only one test against measurement (Sakano et al., arXiv:1205.3005)."}, "notes": ["The bands, and so the gap, were made self-consistent with spin–orbit coupling, with no atom moved.", "Coordinates of k are in the reciprocal axes of the conventional cell.", "The remaining notes are on the crystal's structure and ground state.", "The ground state's two gaps alone don't show whether spin–orbit coupling has inverted the bands.", "Without spin–orbit coupling, the gap in r²SCAN+rVV10 of a compound of Pb, Bi or Po can be far wider than the real one, as it is in PbTe and Bi₂Te₃.", "With spin–orbit coupling a gap in r²SCAN+rVV10 is usually too narrow, unless the bands are inverted, so it needn't be nearer the real one than the gap without."], "caution": "Some of these results are doubtful; see the notes after them.", "values": {"r²SCAN_gap_without_the_coupling_eV": 0.56, "r²SCAN_gap_with_the_coupling_eV": 0.25, "valence_top_at": "near k = (0.01, 0, 0)", "conduction_bottom_at": "zone-boundary point k = (0, 1, 0)", "valence_spin_splitting_meV": 11, "valence_spin_splitting_coefficient_α_eV_Å": 0.32, "conduction_spin_splitting_meV": 0, "conduction_spin_splitting_coefficient_α_eV_Å": 0.12}, "structure": {"cell": {"a": 4.685, "b": 17.576, "c": 7.301}, "sites": [["Ca", "4a", 0, 0.0218, 0], ["Ca", "4a", 0, 0.1953, 0.3023], ["Mg", "4a", 0, 0.4012, 0.1681], ["Bi", "4a", 0, 0.1784, 0.777], ["Sb", "4a", 0, 0.4356, 0.7814]], "relaxed_in": "r²SCAN+rVV10", "starting_structure": "a calculated one from the Open Quantum Materials Database"}, "ground_state": {"method": "r²SCAN+rVV10", "program": "dft", "energy_above_hull_meV_per_atom": 0, "magnetic_order": "none"}, "notes_on_the_results": {"notes": ["In so narrow a gap the coupling may have inverted the bands, which this calculation doesn't check.", "Without the coupling, the valence edge at Γ has three levels within 444 meV. With it, the second pair of levels there lies 212 meV lower than the first, and the third 1.26 eV lower. The closest fit to one threefold level has a split-off energy of 1.11 eV. That doesn't count as a value, since levels so far apart may be unrelated, and fit by chance.", "Without the coupling, the conduction edge isn't a threefold level that lies clear of the other bands, so it gets no split-off energy.", "Spins at the valence edge: the band's two branches lie 11 meV apart. The edge lies 0.019 Å⁻¹ from Γ, where time reversal makes them meet, and 3.3 meV higher than the band there. Near Γ they part by 2αk, with a linear coefficient α of 0.32 eV Å along [1 0 0], 0.14 along [0 1 0], and next to nothing at right angles to both. The spins turn the opposite way to k as k goes round the point, in Dresselhaus's pattern. Their component along any one axis makes up at most 67% of their squared length, with each direction of k weighted by its splitting squared. Rashba's pattern makes up 3% of the spins' squared length, with the same weights.", "Spins at the conduction edge: the band's two branches lie within 1 meV of each other. Near the zone-boundary point k = (0, 1, 0) they part by 2αk, with a linear coefficient α of 0.12 eV Å along [1 0 0] and next to nothing across it. The spins keep mostly to one axis, along [0 1 0]. Their component along it makes up 100% of their squared length, with each direction of k weighted by its splitting squared. Rashba's pattern makes up 53% of the spins' squared length, with the same weights."]}, "run_times": {"this_property": ["r²SCAN single point, 2 runs (10 atoms): 13 s (36 k-points) and 30 s (160 k-points) on 4 vCPUs (AMD EPYC).", "r²SCAN single point with band energies (10 atoms, 120 k-points, bands at 102 k-points): 26 s on 16 vCPUs (AMD EPYC).", "r²SCAN single point with band energies, 4 runs (10 atoms, 120 k-points): from 22 s (bands at 14 k-points) to 30 s (bands at 23 k-points) on 4 vCPUs (AMD EPYC), summing to 1.7 min.", "r²SCAN+SOC single point with band energies (10 atoms, 48 k-points, with a search for the band edges over many further k-points): 74 s on 16 vCPUs (AMD EPYC).", "Together these used 36 vCPU-minutes."]}}